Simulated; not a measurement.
{"formula": "KTlO2", "space_group": "R-3m", "property": "point defect", "of": {"defect": "F on O's site"}, "method": {"name": "r²SCAN supercell at one k-point, searched from several starting structures in PBEsol, corrected for its size, and set against HSE06's band edges", "program": "VASP 6.6.1, with our DFT code for the band edges and the permittivity, and pydefect 0.10.1 for the correction"}, "notes": ["Charges from +1 to −1 were calculated, in a supercell of 64 atoms whose images lie 10.0 Å apart. There, at one mean-value k-point, away from Γ, VASP relaxed ten defect structures with PBEsol, and then, with r²SCAN, the best at each charge that the defect held. A relaxation stops, often at its first step in the second functional, once it is predicted to gain under 4 meV more in the first or 8 meV in the second, and that gain is counted. One that runs out of steps may have up to 50 meV left. The size correction (after Kumagai and Oba) uses a static permittivity of 7.9 to 15.1 by axis.", "Only the nearest neighbours are listed, so longer bonds may be left out.", "The remaining notes are on the crystal's structure and ground state.", "The gap in r²SCAN is typically 20 to 30% too narrow, by our tests."], "caution": "Some of these results are doubtful; see the notes after them.", "structure": {"cell": {"a": 3.449, "c": 18.302}, "sites": [["K", "3a", 0, 0, 0], ["Tl", "3b", 0, 0, 0.5], ["O", "6c", 0, 0, 0.232]], "relaxed_in": "r²SCAN", "starting_structure": "a calculated one from the Materials Project"}, "values": {"host_band_gap_eV": 2.08, "stable_charges": [1, 0], "further_charges_may_be_stable": true, "transition_levels": [{"charges": "+1/0", "above_valence_band_eV": 2.05, "below_conduction_band_eV": 0.03, "kind": "shallow donor"}], "formation_energy_with_fermi_level_at_valence_band_top_eV": {"+1": -1.25, "0": 0.8}, "formation_energy_with_fermi_level_in_mid_gap_eV": -0.21, "growth_for_these_energies": {"favours_the_defect": "most", "chemical_potentials_from_elements_at_0_K_eV": {"F": -3.78, "O": -1.1}, "in_equilibrium_with": ["O₂ gas at 1000 K and 1 bar", "solid KF from the Materials Project", "solid Tl₄O₃ from the Materials Project"]}}, "ground_state": {"method": "r²SCAN", "program": "our DFT code", "energy_above_hull_meV_per_atom": 0, "magnetic_order": "none"}, "notes_on_the_results": {"notes": ["Aligned by the mean electrostatic potential, HSE06's valence-band top lies 0.64 eV below r²SCAN's, and its conduction-band bottom 0.15 eV above r²SCAN's, whose gap is 1.29 eV with the supercell's settings. These values leave out spin–orbit coupling, which narrows the ground state's gap by 0.05 eV. Unless it is said below, a deep level stays put while those edges move, so its depth changes by that edge's shift.", "The level (+1/0) is shallow: no deeper state of its electron was found by a search that began in PBEsol, and a hydrogen-like model with a calculated band mass of 0.32 free-electron masses binds it by roughly 0.03 eV.", "At a charge of +1, it has 3 Tl at 2.52 Å and 3 K at 2.65 Å, where O had 3 Tl at 2.32 Å and 3 K at 2.72 Å.", "At a charge of −1 the extra electrons spread widely from each of the search's usual starting structures that settled in PBEsol, whose conduction band lies too low. So four distorted starting structures were relaxed again at a k-point where that band lies 0.45 eV higher. None gave a settled structure with those electrons localised in the gap. A DX centre isn't ruled out.", "F₂ and O₂ are taken as no richer than at 1000 K and 1 bar, and all else is at 0 K. With the Fermi level less than 1.25 eV above the valence-band top its energy is below zero, so it would form until it had pushed the Fermi level back."], "on_the_method": {"known_error": "Twenty donors' levels were 0.15 eV from measured ones on average, but the seven deeper than 0.1 eV were 0.4 off and the worst 1.4; formation energies were 0.5 eV off for Schottky and Frenkel pairs, nearly all in halides, and a like calculation of neutral oxygen vacancies was 0.8 eV off."}}, "run_times": {"this_property": ["Our DFT code, r²SCAN single point (4 atoms, 196 k-points): 5 s on 4 vCPUs (AMD EPYC).", "Our DFT code, HSE06 single point (4 atoms, 256 k-points): 10 s on 16 vCPUs (AMD EPYC).", "Our DFT code, r²SCAN single point with band energies (4 atoms, 432 k-points, bands at 4 k-points): 5 s on 4 vCPUs (AMD EPYC).", "Our DFT code, r²SCAN DFPT Γ-point phonons, permittivity and Born charges with their ground state (4 atoms, 432 k-points, further k-points of its own for the field's response): 13 s on 16 vCPUs (AMD EPYC).", "pydefect, finite-size charge corrections, 12 runs: 2 s each on 4 vCPUs (Intel Xeon), summing to 24 s.", "Its runs, timed or not, include those on the perfect crystal, and any on an element, but not those behind its hull of competing phases."]}}